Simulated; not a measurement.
{"fragment": "Al(Me-amd)(CH3)2", "formula": "AlC6H15N2", "abbreviations": {"Me-amd": "N,N'-dimethylacetamidinate, C4H9N2"}, "face": "Co(0001)", "about": "Part of a network of reactions for the thermal atomic layer deposition of Co on itself. The slab was cut from the crystal at rev-vdW-DF2's lattice (a = 2.478, c = 4.003 Å), and is 6.0 Å thick, with its lowest 50% of atoms held. It's a magnet in rev-vdW-DF2, with up to 1.7 μB on an atom, and the learned potentials that proposed its structures take no spin. In rev-vdW-DF2's tests of this slab with Cl, CO and an adatom, a finer k-mesh than the energies' moved an energy of adsorption by up to 0.02 eV (1.2%), a wider cell (where the site was the same) by 0.01 eV (0.7%), and more held layers by 0.02 eV (0.9%), where the percentages are of those energies' mean size. r²SCAN+rVV10 makes the clean slab a stronger magnet than rev-vdW-DF2 does (1.80 μB an atom against 1.67), and can stand apart on it: counted from CH₄ and H₂, it puts a C atom 0.67 eV higher, against at most 0.13 on the pure metals without spin.", "method": "Plane-wave PAW DFT. rev-vdW-DF2 made the structures and vibrations, from starts that learned potentials proposed, and r²SCAN+rVV10, optB88-vdW and RPBE are single points on those structures. optB88-vdW is close kin to rev-vdW-DF2, so their agreement shows little, and RPBE has no dispersion, so it binds large fragments too weakly. A star marks what is adsorbed. Each fragment is alone in its cell on a clean face, where a film that grows is crowded and rough. Energies are electronic, with no zero-point energy unless they say so. The slab is Co64, with its lowest 32 atoms held, in a cell of 0.85 nm² by 25 Å, with a dipole correction. Its k-mesh is 2×2 shifted for structures and 3×3 shifted for energies, which are extrapolated from a Gaussian smearing of 0.2 eV. Each energy had a search for lower electronic states. rev-vdW-DF2's also tested for a magnet, and the other methods have spin only where it found one. Free molecules and solids were relaxed in rev-vdW-DF2 too, in cells and meshes of their own, and each method has one cutoff for them and the slab. Atoms count as bonded within 1.22 times the sum of their covalent radii plus 0.1 Å, and hollows of different stacking aren't told apart. Wavenumbers are with the slab held still, so by the reduced mass the stretch of a bond to one of its atoms is too low, by up to about half where that atom is much the lighter.", "search": "The learned potential PET-MAD relaxed 112 starts, which were made by docking it at random sites. It then tried 96 changes to the lowest. Another learned potential relaxed 144 more starts. DFT relaxed 5 of the proposed structures.", "known_errors": ["Against 9 binding energies of H, O and small molecules on Ru, Rh and Ir, derived from measurements, the mean absolute error was 0.33 eV (29% of the mean size) in rev-vdW-DF2, 0.49 (43%) in r²SCAN+rVV10, 0.33 (29%) in optB88-vdW and 0.29 (25%) in RPBE. In rev-vdW-DF2, all of them were too strong. RPBE's error is mostly that of NH₃ and two alkanes, which it binds too weakly or not at all. In rev-vdW-DF2, 7 differences between them of over 0.2 eV (0.61 on average) were 25% off, and 100% had the right sign. So rev-vdW-DF2 missed our pass mark (0.2 eV and 25%, with differences under 50% off and 85% right in sign). Trends between faces are barely tested. No measured case had a halogen, a precursor or a large ligand, or was on Mo or a compound.", "In all 26 whole reactions that were checked against tabulated enthalpies (of metal halides, carbonyls and RuO₄), all four methods put the way from the gaseous precursor to the film too far uphill, by a mean 1.6 to 1.9 eV a molecule (47% to 57% of the mean size). Their spread doesn't show this error, and how it's shared among the steps is unknown.", "A random 75 early fragments were searched again, about three times as hard and from another seed. In rev-vdW-DF2 that found a state over 0.1 eV lower (3% of a mean formation energy) in 6 of them, by at most 0.8 eV. The larger ones among them had had about 50 to 65 starts on PET-MAD, where later ones have 112."], "first_starts_that_became_something_else_on_PET-MAD": {"Al(Me-amd)(CH3)* + CH3*": 51, "Al(CH3NC(CH2)NCH3)(CH3)2* + H*": 3, "Al(CH3NC(CH2)NCH3)(CH3)* + CH3* + H*": 2, "Al(Me-amd)(CH3)* + CH2* + H*": 2, "others": 7}, "adsorption_energy_eV": {"reaction": "Al(Me-amd)(CH3)2(g) → Al(Me-amd)(CH3)2*", "rev-vdW-DF2": -1.66, "r²SCAN+rVV10": -1.9, "optB88-vdW": -1.74, "RPBE": 0.51, "range": "2.41 eV, 166% of their mean size (0.24 eV without RPBE)", "signs": "differ, but only by RPBE's"}, "formation_energy_eV": {"reaction": "Al(solid) + 6 CH4(g) + 2 NH3(g) → Al(Me-amd)(CH3)2* + 7.5 H2(g)", "rev-vdW-DF2": 2.93, "r²SCAN+rVV10": 3.36, "optB88-vdW": 2.56, "RPBE": 6.15, "range": "3.59 eV, 96% of their mean size (0.80 eV without RPBE)", "signs": "agree"}, "desorption": {"about": "Whole, by detailed balance with an ideal gas, assuming that every collision sticks with no barrier, on 15 sites a nm². It may react sooner. The adsorbate's atoms vibrate harmonically on a rigid slab, with imaginary modes and those under 50 cm⁻¹ raised to that, which understates the entropy of what is loosely bound.", "°C": [200, 300, 400], "rev-vdW-DF2_zero_point_change_on_adsorbing_eV": 0.04, "free_energy_of_adsorption_at_10_Pa_eV": {"rev-vdW-DF2": [-0.03, 0.31, 0.64], "r²SCAN+rVV10": [-0.27, 0.07, 0.4], "optB88-vdW": [-0.1, 0.23, 0.56]}, "log10_rate_constant_per_s": {"rev-vdW-DF2": [3.5, 6.5, 8.5], "r²SCAN+rVV10": [1.0, 4.4, 6.7], "optB88-vdW": [2.7, 5.8, 8.0], "range": [2.5, 2.1, 1.8]}, "unbound_at_this_structure_or_too_weakly_bound_for_a_rate_in": ["RPBE"]}, "in_rev-vdW-DF2": {"bonded": "Al to 3 Co; N to 1 Co (×2)", "bonds_to_the_slab_Å": {"Al1–Co(s)": [2.56, 2.63, 2.73], "N14–Co(s)": [2.1], "N20–Co(s)": [1.99]}, "own_bonds_Å": {"Al1–C2": 2.0, "Al1–C6": 2.0, "Al1–N14": 2.05, "C10–N14": 1.48, "N14–C15": 1.39, "C15–C16": 1.5, "C15–N20": 1.31, "N20–C21": 1.47}, "bader_charge_e": 0.06, "bader_charges_e": {"Al1": 2.14, "C2": -0.67, "C6": -0.67, "C10": 0.29, "N14": -1.27, "C15": 0.97, "C16": 0.01, "N20": -1.12, "C21": 0.31}, "work_function_eV": {"clean": 5.21, "with_it": 3.87}, "d_band_centre_of_the_bonded_atoms_when_clean_eV": -1.39, "moment_of_the_cell_μB": {"clean": 106.89, "with_it": 106.15}, "largest_move_of_a_slab_atom_Å": 0.18, "wavenumbers_cm-1": "56 61 77 84 101 121 130 145 156 168 173 186 194 209 210 233 270 283 295 354 393 426 514 538 540 552 589 608 633 646 701 794 937 997 1011 1073 1084 1093 1104 1125 1143 1151 1290 1351 1367 1375 1382 1390 1397 1400 1403 1416 1420 1433 1440 1455 1524 2878 2883 2888 2893 2930 2948 2960 2967 2973 2973 2986 2998 2998 3004 3080", "poses_and_their_eV_above_it_on_the_structures_mesh": [["Al to 3 Co; N to 1 Co (×2)", 0.0], ["Al to 3 Co; C to 2 Co; H to 1 Co; N to 2 Co; C to 1 Co; N to 1 Co", 0.08], ["Al to 3 Co; N to 2 Co; C to 1 Co; N to 1 Co", 0.25]], "structure_Å": "Al1 0.00 0.00 2.23; C2 -1.66 0.41 3.27; H3 -1.51 0.07 4.31; H4 -1.79 1.51 3.29; H5 -2.60 -0.02 2.89; C6 1.59 0.81 3.14; H7 1.67 0.35 4.14; H8 1.39 1.88 3.28; H9 2.57 0.72 2.65; C10 -0.95 -2.69 2.88; H11 -1.01 -2.51 3.97; H12 -1.87 -2.29 2.42; H13 -0.94 -3.78 2.69; N14 0.22 -2.04 2.26; C15 1.45 -2.37 2.78; C16 1.50 -3.06 4.12; H17 1.06 -2.43 4.91; H18 2.51 -3.33 4.41; H19 0.90 -3.98 4.08; N20 2.54 -2.08 2.10; C21 3.83 -2.13 2.81; H22 4.23 -3.16 2.86; H23 3.76 -1.71 3.82; H24 4.55 -1.51 2.25; Co(s) 1.33 0.40 0.00; Co(s) 0.08 -1.79 0.18; Co(s) -1.16 0.38 -0.02; Co(s) 2.59 -1.80 0.14"}, "run_times": ["a search for a fragment's poses with the learned potential PET-MAD (88 atoms): 825 s on 16 vCPUs (AMD EPYC).", "relaxations with a learned potential, and not DFT (88 atoms): 39 s on one shared H100.", "rev-vdW-DF2 relaxation of a slab, 6 runs (64 to 88 atoms): 82 to 810 s each on 16 vCPUs (AMD EPYC, Intel Xeon).", "rev-vdW-DF2 single point on a slab, with a search for lower electronic states, 4 runs (64 to 88 atoms): 125 to 431 s each on 16 vCPUs (AMD EPYC, Intel Xeon).", "r²SCAN+rVV10 single point on a slab, with a search for lower electronic states, 2 runs (64 to 88 atoms): 301 to 440 s each on 16 vCPUs (AMD EPYC, Intel Xeon).", "optB88-vdW single point on a slab, with a search for lower electronic states, 2 runs (64 to 88 atoms): 136 to 275 s each on 16 vCPUs (AMD EPYC, Intel Xeon).", "RPBE single point on a slab, with a search for lower electronic states, 2 runs (64 to 88 atoms): 103 to 162 s each on 16 vCPUs (AMD EPYC).", "rev-vdW-DF2 force constants of an adsorbate by finite differences in the DFT code, 4 runs (88 atoms): 911 to 2,485 s each on 16 vCPUs (AMD EPYC, Intel Xeon)."]}